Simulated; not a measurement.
{"formula": "WAlSi", "space_group": "I4mm", "property": "Bader charges", "method": {"name": "r²SCAN, with Bader's analysis of the density", "program": "our DFT code", "known_error": "In our tests on over 100 crystals, our DFT code's and VASP's mean charges of an element differed by 0.01 e in the median, and by about 0.3 e at most, in perchlorates, where our DFT code's match a calculation with all the electrons."}, "notes": ["A Bader charge is not an oxidation state: in a salt it's usually smaller, and in an alloy it also counts how the atoms share the space.", "Our own script averages the atoms' charges, and gives any maximum of the density on a bond between two like atoms of a non-metal or metalloid to those atoms.", "Electrons between the atoms, as in an electride, count as an atom's unless the density has a maximum there.", "The values leave out spin–orbit coupling."], "values": {"mean_charges_e": {"W": -1.17, "Al": 1.86, "Si": -0.69}, "mean_basin_volumes_Å3": {"W": 21.2, "Al": 5.9, "Si": 15.7}}, "structure": {"cell": {"a": 3.208, "c": 8.316}, "sites": [["W", "2a", 0, 0, 0], ["Al", "2a", 0, 0, 0.3234], ["Si", "2a", 0, 0, 0.6535]], "relaxed_in": "r²SCAN", "starting_structure": "a calculated one from the Alexandria database"}, "ground_state": {"method": "r²SCAN", "program": "our DFT code", "energy_above_hull_meV_per_atom": 68, "magnetic_order": "none"}, "notes_on_the_results": {"notes": ["The remaining notes are on the crystal's structure and ground state.", "The crystal lies 68 meV per atom above another structure of this formula, one built by analogy with a form of MoAlGe, in space group P3_212."]}, "run_times": {"this_property": ["Our DFT code, r²SCAN single point with Bader charges (3 atoms, 5,400 k-points): 22 s on 4 vCPUs (Intel Xeon)."]}}